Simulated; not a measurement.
{"formula": "RhSnF6", "space_group": "P-1", "property": "band gap and magnetic moments under pressure", "method": {"name": "r²SCAN, from cells of slightly less and more volume with the shape and atoms relaxed, at 0 K", "program": "dft", "known_error": "In our tests of r²SCAN on nine mostly stiff crystals without moments, the gap's dE/d ln V was on average 1.0 eV from the measured one and its dE/dP 7 meV per GPa, though a soft crystal's error per GPa can be many times that, and those tests say nothing of a magnet's slopes."}, "notes": ["The slopes leave out spin–orbit coupling, which can change them.", "The remaining notes are on the crystal's structure and ground state.", "The magnetic orders were compared without spin–orbit coupling, which is strong on Rh, and can change which is lowest.", "r²SCAN can choose the wrong magnetic order, or give one to a crystal that really has none."], "caution": "Some of these results are doubtful; see the notes after them.", "values": {"gap_slope_with_pressure_meV_per_GPa": 15.2, "gap_slope_with_log_volume_eV": -0.41, "least_direct_gap_slope_with_log_volume_eV": -0.17, "log_moment_slope_with_log_volume": 0.07, "hydrostatic_bulk_modulus_GPa": 26.9}, "structure": {"cell": {"a": 5.062, "b": 5.143, "c": 5.527, "alpha": 64.28, "beta": 89.51, "gamma": 61.48}, "sites": [["Rh", "1a", 0, 0, 0], ["Sn", "1f", 0.5, 0, 0.5], ["F", "2i", 0.1121, 0.143, 0.2566], ["F", "2i", 0.2493, 0.1573, 0.7437], ["F", "2i", 0.4301, 0.4499, 0.2736]], "relaxed_in": "r²SCAN", "starting_structure": "a guess, made by putting other elements into another crystal's structure, and relaxing or resizing it with learned potentials"}, "ground_state": {"method": "r²SCAN", "program": "dft", "energy_above_hull_meV_per_atom": 53, "band_gap_eV": 1.08, "band_gap_with_spin_orbit_eV": 1.03, "magnetic_order": "ferromagnetic", "kind_of_order_is_decided_in_this_method": false}, "notes_on_the_results": {"notes": ["With 2% less and more volume (steps of 0.02 in ln V), and the shape and atoms relaxed, in the same magnetic order, the pressure changes by +0.60 and −0.48 GPa, which is a bulk modulus of 26.9 GPa. Each 1% of volume changes a by 0.39%, b by 0.64% and c by 0.14%, and the angles too.", "The r²SCAN gap changes by +8 meV when squeezed and by −8 meV when stretched, so dE/d ln V is −0.41 eV and dE/dP is 15.2 meV per GPa.", "The least direct gap changes by +4 meV when squeezed and by −3 meV when stretched, so its dE/d ln V is −0.17 eV and its dE/dP is 6.5 meV per GPa.", "The integral of the spin density's size, which is 0.13 μB per atom, changes by −0.10% when squeezed and by +0.16% when stretched, so d ln m/d ln V is 0.07. The net moment doesn't change.", "A slope of under 1 eV in the volume is within the method's error, so even its sign is unsure.", "The remaining notes are on the crystal's structure and ground state.", "The crystal's relaxation began in space group R-3 with 8 atoms in the primitive cell, and didn't keep that symmetry.", "The magnetic order is undecided, since the lowest states are too close to rank with confidence.", "Without a U, the gap in r²SCAN of a compound with moments on an open d shell can be several times too narrow."]}, "run_times": {"this_property": ["r²SCAN relaxation in a fixed cell, 9 runs (8 atoms, 392 k-points, spin-polarised): from 35 s (4 steps) to 74 s (5 steps) on 16 vCPUs (Intel Xeon), summing to 7.9 min.", "r²SCAN single point with band energies, 3 runs (8 atoms, 392 k-points, bands at 128 k-points, spin-polarised): 11 to 17 s each on 16 vCPUs, summing to 41 s.", "Together these used 2.3 vCPU-hours."]}}